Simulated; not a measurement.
{"formula": "KNaSi2O5", "space_group": "P2_1/c", "property": "lattice thermal conductivity", "of": {"temperature_K": 600}, "method": {"name": "the phonons' Boltzmann equation with three-phonon, four-phonon and isotope scattering, and wave-like tunnelling between branches, on forces from r²SCAN", "program": "The DFT code, phono3py 4.13 and FourPhonon 1.3, with our own scripts for the force constants", "known_error": "In our test of r²SCAN near 300 K on 7 crystals with such strongly damped phonons, it was typically a factor of 1.4 from the measured value, and mostly too low."}, "notes": ["The conductivity is a mean over directions, for the perfect lattice as it is at 0 K, whether or not that survives to this temperature.", "The force constants were fitted to the forces in 70 randomly displaced supercells, with Born charges found by perturbation theory with r²SCAN.", "The strongest bonds set the cubic forces' share, which says little of a loosely held atom.", "The carriers' medians are weighted by the heat that each mode carries, and that of the free path needn't be the product of the other two. These medians follow whichever modes still carry the heat, so more scattering can raise them.", "The carriers' speed along a direction is only its part that way, and the figures that name no direction are of the mean.", "Branches are counted from the lowest at each wavevector.", "The phonons' mesh has 135 wavevectors, and a listed mode's share of the heat is that of all its equivalent wavevectors together. The modes nearest Γ also stand for the longer waves that the mesh misses, so their shares, and those of the lowest frequencies, depend on the mesh. The four-phonon rates are sampled at random, so the lifetime and share of a mode that is scattered mostly that way can be far off.", "Tunnelling between branches is in the conductivity, and is left out of the shares of the heat and of the medians.", "An element's sites are numbered in the order in which the structure lists them.", "Wavevectors q are in the reciprocal axes of the conventional cell.", "The remaining notes are on the crystal's structure and ground state.", "The gap in r²SCAN is typically 20 to 30% too narrow, by our tests."], "caution": "Some of these results are doubtful; see the notes after them.", "structure": {"cell": {"a": 4.842, "b": 13.576, "c": 7.419, "beta": 91.31}, "sites": [["K", "4e", 0.2001, 0.2009, 0.2868], ["Na", "4e", 0.277, 0.5939, 0.9749], ["Si", "4e", 0.1951, 0.0488, 0.7824], ["Si", "4e", 0.2983, 0.6305, 0.5138], ["O", "4e", 0.1297, 0.5694, 0.6683], ["O", "4e", 0.2197, 0.7416, 0.4913], ["O", "4e", 0.2495, 0.0743, 0.5793], ["O", "4e", 0.2518, 0.5695, 0.3213], ["O", "4e", 0.3731, 0.1146, 0.9305]], "relaxed_in": "r²SCAN", "starting_structure": "a measured one from the Crystallography Open Database"}, "values": {"conductivity_W_per_m_K": 1.4, "conductivity_by_axis_W_per_m_K": {"a": 2.3, "b": 1.1, "c": 0.98}, "isotopically_pure_conductivity_W_per_m_K": 1.4, "conductivity_in_100_nm_grains_W_per_m_K": 1.4, "conductivity_by_axis_within_one_100_nm_grain_W_per_m_K": {"a": 2.2, "b": 1.0, "c": 0.93}, "frequency_below_which_heat_is_carried_in_100_nm_grains_cm-1": {"50%": 109, "90%": 687}, "percent_of_heat_by_the_lowest_three_branches_in_100_nm_grains": 37, "lattice_thermal_diffusivity_mm2_per_s": 0.53, "isochoric_heat_capacity_MJ_per_m3_K": 2.69, "heat_carriers": {"median_free_path_nm": 1.4, "median_speed_km_per_s": 2.7, "median_lifetime_ps": 0.79, "percent_of_heat_capacity_that_carries_half_the_heat": 2.5}, "heat_carriers_along_the_best_direction": {"median_speed_km_per_s": 2.4, "median_lifetime_ps": 0.39, "percent_of_heat_capacity_that_carries_half_the_heat": 4.2}, "heat_carriers_along_the_worst_direction": {"median_speed_km_per_s": 2.0, "median_lifetime_ps": 2.3, "percent_of_heat_capacity_that_carries_half_the_heat": 0.26}, "frequency_below_which_heat_is_carried_cm-1": {"50%": 82, "90%": 684}, "percent_of_heat_by_frequency_cm-1": {"0 to 100": 52, "100 to 200": 6, "200 to 300": 3, "300 to 400": 5, "400 to 500": 10, "500 to 600": 6, "600 to 700": 9, "700 to 800": 2, "800 to 900": 0, "900 to 1000": 2, "over 1000": 5}, "percent_of_heat_by_branch": {"1": 14, "2": 18, "3": 7, "4": 5, "5": 5, "6": 0, "7 to 108": 49}, "modes_that_carry_the_most_heat": [{"branch": 2, "at": "q = (0, 0, 1/5)", "equivalent_wavevectors": 2, "frequency_cm-1": 31, "speed_km_per_s": 3.4, "lifetime_ps": 7.1, "percent_of_heat": 2.6}, {"branch": 2, "at": "q = (1/9, 0, 0)", "equivalent_wavevectors": 2, "frequency_cm-1": 28, "speed_km_per_s": 3.7, "lifetime_ps": 7.1, "percent_of_heat": 2.4}, {"branch": 1, "at": "q = (1/9, 1/3, 0)", "equivalent_wavevectors": 4, "frequency_cm-1": 36, "speed_km_per_s": 3.2, "lifetime_ps": 4.4, "percent_of_heat": 2.1}, {"branch": 2, "at": "q = (0, 1/3, 1/5)", "equivalent_wavevectors": 4, "frequency_cm-1": 41, "speed_km_per_s": 3.2, "lifetime_ps": 3.8, "percent_of_heat": 2.0}, {"branch": 5, "at": "q = (0, 1/3, 1/5)", "equivalent_wavevectors": 4, "frequency_cm-1": 64, "speed_km_per_s": 3.9, "lifetime_ps": 2.4, "percent_of_heat": 1.9}, {"branch": 2, "at": "q = (0, 1/3, 0)", "equivalent_wavevectors": 2, "frequency_cm-1": 27, "speed_km_per_s": 3.2, "lifetime_ps": 5.6, "percent_of_heat": 1.7}, {"branch": 2, "at": "q = (1/9, 1/3, 0)", "equivalent_wavevectors": 4, "frequency_cm-1": 39, "speed_km_per_s": 3.2, "lifetime_ps": 3.6, "percent_of_heat": 1.7}, {"branch": 1, "at": "q = (0, 1/3, 0)", "equivalent_wavevectors": 2, "frequency_cm-1": 23, "speed_km_per_s": 2.7, "lifetime_ps": 7.3, "percent_of_heat": 1.6}], "heat_capacity_weighted_anharmonic_linewidth_percent_of_frequency": 6.6, "that_linewidth_without_four_phonon_scattering_percent": 4.1, "cubic_forces_at_classical_thermal_displacements_percent_of_harmonic": 20, "four_phonon_percent_of_heat_carrying_phonons_scattering": 21, "tunnelling_percent_of_conductivity": 41}, "ground_state": {"method": "r²SCAN", "program": "dft", "energy_above_hull_meV_per_atom": 0, "magnetic_order": "none"}, "notes_on_the_results": {"notes": ["The conductivity would be 21% higher without four-phonon scattering, and 1% lower in the relaxation-time approximation.", "Our own correction for the longest sound waves, which phono3py's mesh samples poorly, gives 7% of the conductivity.", "The grains' walls are taken to scatter every phonon. The conductivity in grains includes 0.60 W/(m K) of tunnelling, which was calculated again with the walls' scattering added to the modes' widths. The values by axis within one grain include tunnelling.", "Tunnelling isn't calculated again for the mean values without four-phonon scattering and with one isotope of each element, but is held at 0.60 W/(m K).", "By the fitted force constants, the lowest optical mode at Γ is 52 cm⁻¹, moving the atoms mostly along c, with 43% of its kinetic energy on O (13% on O3 and 12% on O5), 31% on Si (18% on Si1 and 14% on Si2), 13% on Na and 12% on K; and the lowest mode of the waves that double the cell, at q = (0, 1/2, 0), is 34 cm⁻¹, moving the atoms mostly along c, with 41% of its kinetic energy on O, 29% on Si (15% on Si1 and 14% on Si2), 18% on K and 12% on Na. Under 40 cm⁻¹ the fit can be off by tens of cm⁻¹, and can hide a weak instability. A mode can be low because its atoms are heavy, so these shares needn't show which atom is held most loosely.", "At 600 K its phonons are strongly damped. Heat then also shifts their frequencies, which is left out, and can change the value by a third or more.", "A separate calculation of its harmonic spectrum, by frozen waves, found no imaginary mode at its own wavevectors."]}, "run_times": {"this_property": ["Drawing of randomly displaced supercells: 4 s on 4 vCPUs (AMD EPYC).", "r²SCAN single point, 74 runs: from 7 s (108 atoms, 2 k-points) to 45 s (180 atoms, 6 k-points) on 16 vCPUs (AMD EPYC), summing to 19 min.", "r²SCAN DFPT permittivity and Born charges with their ground state (36 atoms, 20 k-points, further k-points of its own for the field's response): 26 s on 16 vCPUs (AMD EPYC).", "phono3py and FourPhonon, phonon Boltzmann transport with three-phonon scattering and randomly sampled four-phonon processes, after a fit of force constants to given forces (36 atoms, 135 three-phonon q-points): 12 min on 16 vCPUs (Intel Xeon).", "Together these used 8.4 vCPU-hours."]}}